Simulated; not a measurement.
{"formula": "Mg2CdSe3", "space_group": "Cc", "property": "point defect", "of": {"defect": "Mg on Cd's site"}, "method": {"name": "HSE06 supercell at one k-point, with the atoms held where r²SCAN+rVV10 left them after a search in PBEsol, and corrected for its size", "program": "VASP 6.6.1, with our DFT code for the band gap and the permittivities, and pydefect 0.10.1 for the correction"}, "notes": ["Charges from +2 to −2 were calculated, in a supercell of 48 atoms whose images lie 11.2 Å apart. There, at one mean-value k-point, away from Γ, VASP relaxed 14 defect structures with PBEsol, and then, with r²SCAN+rVV10, the best at each charge that the defect held. A relaxation stops, often at its first step in the second functional, once it is predicted to gain under 4 meV more in the first or 8 meV in the second, and that gain is counted. One that runs out of steps may have up to 50 meV left. The size correction (after Kumagai and Oba) uses a static permittivity of 7.5.", "VASP then ran HSE06 on one of the defect's structures and on the perfect cell, with the atoms held. Those are the states that were stable in r²SCAN or might become so, and the hybrid hasn't tested any other charge. The valence-band top is the perfect cell's highest level, moved by r²SCAN's step from its k-point to the true top, and the gap of 2.9 eV is HSE06's by our DFT code.", "An electron that might trap itself beside it wasn't sought. Only the nearest neighbours are listed, so longer bonds may be left out.", "The remaining notes are on the crystal's structure and ground state.", "The gap in r²SCAN+rVV10 is typically 20 to 30% too narrow, by our tests."], "caution": "Some of these results are doubtful; see the notes after them.", "structure": {"cell": {"a": 7.327, "b": 12.691, "c": 7.33, "beta": 109.48}, "sites": [["Mg", "4a", 0, 0.0828, 0], ["Mg", "4a", 0.0017, 0.2488, 0.5], ["Cd", "4a", 0.0019, 0.415, 0.001], ["Se", "4a", 0.3707, 0.0874, 0.1184], ["Se", "4a", 0.373, 0.2552, 0.6287], ["Se", "4a", 0.385, 0.4168, 0.129]], "relaxed_in": "r²SCAN+rVV10", "starting_structure": "a calculated one from the Alexandria database"}, "values": {"host_band_gap_eV": 2.88, "stable_charges": [0], "transition_levels": []}, "ground_state": {"method": "r²SCAN+rVV10", "program": "our DFT code", "energy_above_hull_meV_per_atom": 17, "magnetic_order": "none"}, "notes_on_the_results": {"notes": ["The defect is neutral at every Fermi level, with no level found in the gap. No positive state was found to be stable in the gap. No negative state was found to be stable in the gap.", "Counting from the valence-band top, the study from r²SCAN+rVV10's energies, in the same gap, has no level in the gap.", "At a charge of 0, it has 4 Se at 2.59 Å, where Cd had 4 Se at 2.65 Å.", "HSE06 often makes so wide a gap too narrow, by a few tenths of an eV or, in the widest, by over 2 eV, so levels may lie further from one edge or both than is given, and one just inside the true gap may be missed."], "on_the_method": {"known_error": "This sort of defect wasn't checked systematically, but donors' levels deeper than 0.1 eV were 0.3 eV from measured ones on average, and anion vacancies' 0.5 eV."}}, "run_times": {"this_property": ["Our DFT code, r²SCAN single point, 2 runs (12 atoms): 19 s (36 k-points) and 56 s (5×5×5 k-mesh) on 4 vCPUs (Intel Xeon).", "Our DFT code, r²SCAN single point with band energies, 2 runs (12 atoms, 36 k-points): 28 s (bands at 13 k-points) and 73 s (bands at 78 k-points) on 4 vCPUs (Intel Xeon).", "Our DFT code, HSE06 single point with band energies (12 atoms, 36 k-points, bands at 1 k-point): 2.1 min on 16 vCPUs (AMD EPYC).", "Our DFT code, r²SCAN single point with band energies (12 atoms, 4×4×4 k-mesh, bands at 4 k-points): 20 s on 4 vCPUs (AMD EPYC).", "Our DFT code, r²SCAN DFPT Γ-point phonons, permittivity and Born charges with their ground state (12 atoms, 60 k-points, further k-points of its own for the field's response): 1.8 min on 16 vCPUs (AMD EPYC).", "pydefect, finite-size charge corrections, 14 runs: 2 to 4 s each on 4 vCPUs (AMD EPYC), summing to 31 s.", "Its runs, timed or not, include those on the perfect crystal, and the semilocal search for the defect's structures."]}}